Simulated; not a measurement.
{"formula": "Pu", "space_group": "P6_3/mmc", "property": "altermagnetism and spin splitting", "method": {"name": "r²SCAN", "program": "dft", "known_error": "Its classing of a given order agreed with a second analysis for all 137 antiferromagnets in our tests, so it is as sure as the calculated order and structure."}, "notes": ["These values belong to the calculated collinear order, which may well not be the real one, and another order would have others.", "The values leave out spin–orbit coupling.", "The remaining notes are on the crystal's structure and ground state.", "A partly filled 5f shell has several states in r²SCAN, and a calculation can end in one that is up to 0.1 eV per atom above the lowest, with another gap and another ranking of the magnetic orders. In our tests, r²SCAN's volumes for metals with moments on plutonium ran from 6% too small to 10% too large.", "The moments on plutonium are the spins alone, without the orbital moment, which opposes the spin and is usually as large or larger. The real moments on plutonium, and their order, may be quite different, and in many such metals they vanish. With five 5f electrons plutonium's real moment is about 1 μB at most, and with six it is zero, so a larger spin here doesn't mean a larger real moment.", "DFT can miss strong correlation in the 5f bands of plutonium, so the real states at the Fermi level may be quite different.", "r²SCAN can give a metal moments that are too large, or that the real one lacks, and can choose the wrong order."], "caution": "The crystal's structure or ground state is in some doubt; see the notes after the results.", "structure": {"cell": {"a": 6.605, "c": 5.373}, "sites": [["Pu", "2c", "1/3", "2/3", 0.25], ["Pu", "6h", 0.831, 0.662, 0.25]], "relaxed_in": "r²SCAN", "starting_structure": "a calculated one from the Materials Project"}, "values": {"is_altermagnet": false, "largest_spin_moment_within_a_sphere_μB": 5.05}, "ground_state": {"method": "r²SCAN", "program": "dft", "energy_above_hull_meV_per_atom": 55, "magnetic_order": "antiferromagnetic"}, "notes_on_the_results": {"notes": ["In the calculated order, spins are opposed in 2/3 of the Pu2–Pu2 pairs at 3.26 Å and in 1/3 of the Pu1–Pu2 pairs at 3.28 Å. An element's sites are numbered as they come in the structure. The real crystal's pattern can be another.", "It isn't an altermagnet, since a translation takes one spin's atoms to the other's, which makes the two spins' bands the same at every k-point. None of the orders that were searched is one.", "The remaining notes are on the crystal's structure and ground state.", "The crystal's relaxation moved far from the starting structure.", "The crystal's relaxation began in space group P6_3/m with 8 atoms in the primitive cell, and ended within 0.03 Å of the higher symmetry of space group P6_3/mmc.", "The crystal lies 55 meV per atom above another structure of this formula, one from the Materials Project in space group C2/m.", "In its magnetic order, a distortion strains the crystal by up to 0.5% and shifts atoms by up to 0.10 Å, which is averaged out in the structure that is given."]}}